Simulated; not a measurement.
{"formula": "AgGaO2", "space_group": "R-3m", "property": "the elastic constants, and the bulk, shear and Young's moduli", "method": {"name": "small strains, starting from the crystal as relaxed in r²SCAN", "program": "VASP 6.6.1", "run_in": "r²SCAN", "as_run": ["VASP strained the relaxed crystal, in r²SCAN."], "in_general": "The cell is strained slightly along each independent direction, its atoms are relaxed, and the elastic constants are read from the stresses, in the ground state's own method and magnetic order. The moduli are Hill's means for a dense polycrystal at 0 K. They say how a perfect crystal gives at first, and nothing of when it yields or breaks. Our DFT code, VASP or ABINIT gives the forces and stresses, and our own scripts fit the constants to them. Outside our DFT code they also relax the atoms, and they correct VASP's stress for its cutoff."}, "notes": ["VASP strained the relaxed crystal, in r²SCAN."], "caution": "Some of these results are doubtful; see the notes after them.", "values": {"bulk_modulus_in_GPa": 160, "shear_modulus_in_GPa": 48, "Young's_modulus_in_GPa": 132}, "structure": {"cell": {"a": 2.989, "c": 18.633}, "sites": [["Ag", "3a", 0, 0, 0], ["Ga", "3b", 0, 0, 0.5], ["O", "6c", 0, 0, 0.1127]], "relaxed_in": "r²SCAN", "starting_structure": "a calculated one from the Open Quantum Materials Database"}, "notes_on_the_results": {"notes": ["Elastic constants in GPa (atoms relaxed under strains of about 1%, x along a and y in the plane of a and b): C₁₁ = 256, C₁₂ = 94.2, C₁₃ = 80.1, C₃₃ = 449, C₄₄ = 13.6, C₁₄ = 2.4.", "A polycrystal, by Hill's mean: bulk modulus 160 GPa, shear modulus 48.4 GPa, Young's modulus 132 GPa, Poisson's ratio 0.36. The crystal is so anisotropic that the mean is only a rough guide, since Reuss's and Voigt's bounds put the shear modulus between 27.9 and 68.8 GPa."]}, "run_times": {"this_calculation": ["The learned potential PET-OMat, finite-difference Hessian to precondition DFT's relaxation, 4 runs (4 atoms): 9 to 11 s each on 4 vCPUs (AMD EPYC), summing to 39 s.", "VASP, r²SCAN relaxation in a fixed cell for the elastic constants, 4 runs (4 atoms, 400 k-points, 3 steps): 87 s to 1.8 min each on 16 vCPUs (AMD EPYC), summing to 6.5 min.", "Together these used 1.8 vCPU-hours."]}}